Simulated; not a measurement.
{"material": "amorphous MgO on monolayer MoTe₂", "family": "amorphous insulators on monolayer channels", "design": {"channel": "MoTe2", "host": "Mg", "guest": null, "share": 0.5, "nitrogen": 0}, "what": "band alignment of amorphous MgO and monolayer MoTe₂, as the mean of 16 stacks", "method": "A stack is periodic, with one perfect trigonal prismatic sheet of 12 formula units between the two faces of a film of the insulator. The film was melted and quenched alone by the learned potential PET-MAD, with every mass set to 25 u, and four hydrogens on each face, which extra anions balance (two H₂O in an oxide). Restraints kept it within 21 Å, the anions apart, and each hydrogen on an anion near its face. That potential, with D3's dispersion, laid the sheet on the film and set the stack's height. Then r²SCAN+rVV10 relaxed its atoms for up to about eight steps at Γ, and r²SCAN at one other k-point lined up the sheet and the film's middle by the potentials at their atoms. The insulator's edges are medians over 6 cells of the glass alone, which PET-MAD quenched and r²SCAN relaxed. They are from PBE0 with 1/ε∞ of exact exchange, in one snapshot of PET-MAD's zero-point and 300 K vibrations. The sheet is cut from the 2H crystal, as r²SCAN+rVV10 relaxes that. Its edges are the free sheet's in HSE06, each moved as spin–orbit coupling moves r²SCAN's. The code is our DFT code, but for the crystal, the spin–orbit shifts and the glass's ε∞, which are VASP's. The optical permittivity is from r²SCAN in VASP.", "check_against_measurements": {"summary": "This method failed its check, against 20 barriers for holes by photoemission on MoS₂ and WS₂ of one or more layers. A change of insulator was 1.31 eV off (root mean square), where 0.5 was allowed and predicting no change gives 1.28. The values were 1.0 eV off, and the worst, one each of TiO₂ and ZnO, 2.5 eV. Three changes of channel on silica were 0.95 eV off, against 0.57. Six conduction edges by internal photoemission were from 0.4 eV too low to 1.4 eV too high. These figures are from before hydrogen was tethered to the anions in the melt. The channel's gap, which the barrier for electrons subtracts, is unchecked, as are the density, the permittivity and the bonds.", "properties": {}}, "caveats": ["The barriers rest on the dipoles of the film's faces, which the potential and the assumed amount of hydrogen set, and the standard errors leave that out. The potential feels no long-range field, and nothing keeps a film unpolarised. So a stack's barriers are for the film's middle, between faces whose own can differ by 2 eV. An insulator that is grown on a sheet may meet it quite differently, and its screening of the sheet's gap isn't included.", "A stack has a gap if r²SCAN gives it over 0.3 eV at its one k-point. The others are averaged in, and the mean is unsound if they are the majority.", "By our own rule, a cell is partly crystallised if its cations' strongest Bragg peak is over half a perfect crystal's. Glassy ones have 0.15 to 0.4 of it, and some lie between.", "The hybrid's gaps of these glasses can miss those of real films by about 2 eV either way. Silica's is 9.9 eV against a measured 8.9 (Afanas'ev and Stesmans, 2000).", "The quick quench leaves defects in some films, such as molecules of water, or silicon with under four anions."], "percent_of_stacks_with_a_gap": 100.0, "channel_gap_ev": 1.373, "values": {"electron_barrier_ev": 2.377, "hole_barrier_ev": 1.91, "insulator_gap_ev": 5.66, "density_g_cm3": 2.906, "optical_permittivity": 2.899}, "standard_errors_of_sampling": {"electron_barrier_ev": 0.091, "hole_barrier_ev": 0.081, "insulator_gap_ev": 0.04, "density_g_cm3": 0.02, "optical_permittivity": 0.012}, "standard_deviation_between_stacks_ev": 0.286, "with_the_glass_edges_from": {"r2scan": {"electron_barrier_ev": 1.778, "hole_barrier_ev": 0.224}, "hse06": {"electron_barrier_ev": 1.905, "hole_barrier_ev": 1.036}, "dielectric_dependent_pbe0_at_rest": {"electron_barrier_ev": 2.496, "hole_barrier_ev": 2.078}}, "partly_crystallised_but_counted_with_the_rest": {"stacks": "1 of 16", "cells_of_the_glass": "0 of 6"}, "estimate_for_four_sheets": {"how": "No such stack was calculated. Four free sheets' edges are placed by the potentials at their outermost sheet's atoms, in the monolayer's line-up. They are from a 6×6 k-mesh, which can widen the gap by about 0.1 eV.", "electron_barrier_ev": 2.397, "hole_barrier_ev": 1.903, "channel_gap_ev": 1.36}, "definitions": "The barrier for holes is the channel's valence edge less the insulator's, and that for electrons is the insulator's conduction edge less the channel's. By our own rule, the glass's valence edge passes over one filled level for every 20 anions, which in oxides usually puts it 0.2 to 0.7 eV under the highest, and with nitrogen can put it further. Its conduction edge passes over up to as many empty levels that are spread over fewer than ten atoms.", "run_times": ["r²SCAN and HSE06 on the channel in our DFT code, 2 runs (3 to 12 atoms): 17 to 235 s each on 16 vCPUs (AMD EPYC, Intel Xeon).", "melt, quench and vibrations of the glass with PET-MAD, 6 runs (132 atoms): 2,167 to 2,276 s each on 4 vCPUs (AMD EPYC).", "r²SCAN relaxation of the glass in our DFT code, 6 runs (132 atoms): 111 to 925 s each on 16 vCPUs (AMD EPYC, Intel Xeon).", "levels of the glass in our DFT code, once with HSE06 and twice with dielectric-dependent PBE0, 6 runs (132 atoms): 323 to 548 s each on 16 vCPUs (AMD EPYC).", "melt and quench of the film with PET-MAD, 16 runs (192 atoms): 2,750 to 3,723 s each on 4 vCPUs (AMD EPYC).", "relaxation of the sheet on the film with PET-MAD and D3, 16 runs (228 atoms): 575 to 1,003 s each on 4 vCPUs (AMD EPYC).", "r²SCAN+rVV10 relaxation of the stack in our DFT code, 16 runs (228 atoms): 122 to 346 s each on 16 vCPUs (AMD EPYC, Intel Xeon)."]}